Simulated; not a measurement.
{"formula": "Ga2SiSe", "space_group": "I-42d", "property": "shifts of the vibrations at Γ with pressure", "method": {"name": "harmonic modes at Γ, from force constants by perturbation theory in r²SCAN, in cells with 2% less and more volume, with the shape and atoms relaxed", "program": "The DFT code, with our own scripts for the modes and their slopes", "known_error": "In our tests on 14 insulators without moments, half of 62 measured slopes, all under 10 cm⁻¹ per GPa, were met within 0.4, and nine in ten within 1.1."}, "notes": ["A Grüneisen parameter is −d ln ν/d ln V, and a slope is that times the frequency over the bulk modulus, both at zero pressure and 0 K.", "In our tests, two codes' Grüneisen parameters differed by up to 0.15 for lines above 170 cm⁻¹, and mostly by up to 0.4 for those from 90 to 150, and none under 90 was compared. For a line near 90 cm⁻¹ that pressure softens fast, they were −5.9 and −4.4.", "Polar modes are taken at their transverse frequencies.", "The remaining notes are on the crystal's structure and ground state.", "The gap in r²SCAN is typically 20 to 30% too narrow, by our tests."], "structure": {"cell": {"a": 5.679, "c": 11.481}, "sites": [["Ga", "8d", 0.2233, 0.25, 0.125], ["Si", "4a", 0, 0, 0], ["Se", "4b", 0, 0, 0.5]], "relaxed_in": "r²SCAN", "starting_structure": "a calculated one from the Alexandria database"}, "values": {"highest_mode_slope_cm-1_per_GPa": 6.3, "highest_mode_gruneisen_parameter": 0.98, "least_gruneisen_parameter_of_modes_from_50_cm-1": -0.8, "modes": [{"frequency_cm-1": 74, "symmetry": "E", "allowed_in": "Raman and infrared", "gruneisen_parameter": -0.8, "slope_cm-1_per_GPa": -1.0, "kinetic_energy_and_motion": "Ga 73%, Se 23%"}, {"frequency_cm-1": 109, "symmetry": "E", "allowed_in": "Raman and infrared", "gruneisen_parameter": -0.1, "slope_cm-1_per_GPa": -0.2, "kinetic_energy_and_motion": "Ga 82%, Si 17%"}, {"frequency_cm-1": 114, "symmetry": "B1", "allowed_in": "Raman", "gruneisen_parameter": -0.1, "slope_cm-1_per_GPa": -0.2, "kinetic_energy_and_motion": "Ga 71%, Se 21%"}, {"frequency_cm-1": 120, "symmetry": "B2", "allowed_in": "Raman and infrared", "gruneisen_parameter": 0.0, "slope_cm-1_per_GPa": 0.0, "kinetic_energy_and_motion": "Ga 77%"}, {"frequency_cm-1": 171, "symmetry": "B1", "allowed_in": "Raman", "gruneisen_parameter": 2.1, "slope_cm-1_per_GPa": 5.6, "kinetic_energy_and_motion": "Se 79%, Ga 20%"}, {"frequency_cm-1": 172, "symmetry": "B2", "allowed_in": "Raman and infrared", "gruneisen_parameter": 2.23, "slope_cm-1_per_GPa": 6.0, "kinetic_energy_and_motion": "Se 59%, Ga 40%"}, {"frequency_cm-1": 174, "symmetry": "E", "allowed_in": "Raman and infrared", "gruneisen_parameter": 2.04, "slope_cm-1_per_GPa": 5.5, "kinetic_energy_and_motion": "Se 75%, Ga 20%"}, {"frequency_cm-1": 179, "symmetry": "A2", "allowed_in": "neither Raman nor infrared", "gruneisen_parameter": 1.17, "slope_cm-1_per_GPa": 3.3, "kinetic_energy_and_motion": "Ga 100%"}, {"frequency_cm-1": 188, "symmetry": "E", "allowed_in": "Raman and infrared", "gruneisen_parameter": 1.99, "slope_cm-1_per_GPa": 5.9, "kinetic_energy_and_motion": "Se 68%, Ga 31%"}, {"frequency_cm-1": 189, "symmetry": "A1", "allowed_in": "Raman", "gruneisen_parameter": 1.18, "slope_cm-1_per_GPa": 3.5, "kinetic_energy_and_motion": "Ga 100%"}, {"frequency_cm-1": 241, "symmetry": "A2", "allowed_in": "neither Raman nor infrared", "gruneisen_parameter": 0.92, "slope_cm-1_per_GPa": 3.5, "kinetic_energy_and_motion": "Ga 100%"}, {"frequency_cm-1": 349, "symmetry": "E", "allowed_in": "Raman and infrared", "gruneisen_parameter": 1.16, "slope_cm-1_per_GPa": 6.3, "kinetic_energy_and_motion": "Si 86%; stretches Ga–Si"}, {"frequency_cm-1": 380, "symmetry": "B1", "allowed_in": "Raman", "gruneisen_parameter": 1.14, "slope_cm-1_per_GPa": 6.8, "kinetic_energy_and_motion": "Si 92%; stretches Ga–Si"}, {"frequency_cm-1": 398, "symmetry": "E", "allowed_in": "Raman and infrared", "gruneisen_parameter": 1.03, "slope_cm-1_per_GPa": 6.4, "kinetic_energy_and_motion": "Si 76%, Ga 24%; stretches Ga–Si"}, {"frequency_cm-1": 411, "symmetry": "B2", "allowed_in": "Raman and infrared", "gruneisen_parameter": 0.98, "slope_cm-1_per_GPa": 6.3, "kinetic_energy_and_motion": "Si 74%, Ga 26%; stretches Ga–Si"}], "bulk_modulus_GPa": 64, "percent_change_of_axes_for_1_percent_of_volume": {"a": 0.34, "c": 0.32}}, "ground_state": {"method": "r²SCAN", "program": "dft", "energy_above_hull_meV_per_atom": 37, "magnetic_order": "none"}, "notes_on_the_results": {"notes": ["A separate calculation of its harmonic spectrum, by frozen waves, found no imaginary mode at its own wavevectors."]}, "run_times": {"this_property": ["r²SCAN relaxation in a fixed cell, 5 runs (8 atoms, 200 k-points): from 12 s (1 step) to 21 s (3 steps) on 4 vCPUs (AMD EPYC), summing to 78 s.", "r²SCAN DFPT Γ-point phonons with their ground state, 3 runs (8 atoms, 147 k-points): 21 to 25 s each on 16 vCPUs (AMD EPYC), summing to 69 s.", "Together these used 24 vCPU-minutes."]}}